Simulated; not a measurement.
{"formula": "GeS", "space_group": "Pnma", "property": "the gap in a hybrid that is tuned to an exact condition in this crystal", "method": {"name": "an optimally tuned hybrid, starting from the crystal as relaxed in r²SCAN+rVV10", "program": "Our DFT code; Quantum ESPRESSO 7.5 and the patched development version 8.0dev_s227 for the tuning; Wannier90 4.0.3", "run_in": "an optimally tuned hybrid with spin–orbit coupling", "in_general": "It is a PBE-based variant of Wing et al.'s hybrid (arXiv:2012.03278). Exact exchange has a share 1/ε∞ at long range. At short range it is tuned until removing an electron from a valence Wannier function costs its level's depth. Elements beyond Ni bring spin–orbit coupling. On 16 simple solids' measured cells, ours missed measured gaps by 0.13 eV on average, 0.4 at worst, allowing for omitted zero-point motion. Quantum ESPRESSO gives the energies, Wannier90 the function, pydefect the images' term and our DFT code the bands. Our own scripts find the share and the function's level and spread, and take spin–orbit coupling and off-mesh edges from a simpler hybrid.", "caveats": ["With r²SCAN's permittivity in place of a hybrid's, this version's gaps lay 0.1 eV under the published method's on average in 16 solids, and 0.3 eV under at most."]}, "notes": ["The crystal as relaxed in r²SCAN+rVV10 was calculated, with no atom moved, in a hybrid based on PBE whose share of exact exchange changes smoothly with the distance between electrons, from one value to another, and is half-way at 1.3 Å. That distance, set by a range parameter of 0.2 per bohr, is held fixed. Quantum ESPRESSO and Wannier90 tuned the share, and our DFT code gave the bands."], "caution": "Some of these results are doubtful; see the notes after them.", "structure": {"cell": {"a": 10.574, "b": 3.604, "c": 4.424}, "sites": [["Ge", "4c", 0.1244, 0.25, 0.1302], ["S", "4c", 0.3476, 0.25, 0.9902]], "relaxed_in": "r²SCAN+rVV10", "starting_structure": "a measured one from the Crystallography Open Database"}, "values": {"band_gap_by_the_optimally_tuned_hybrid_in_eV": 1.72, "excess_of_the_least_direct_gap_over_the_band_gap_by_the_optimally_tuned_hybrid_in_eV": 0, "tuned_share_of_exact_exchange_at_short_range_in_%": 21.2, "spread_of_the_Wannier_function_that_it's_tuned_on_in_Å²": 2.51}, "notes_on_the_results": {"notes": ["At long range the share is 9.4%, the inverse of the electronic permittivity, which by perturbation theory in r²SCAN is 10.6, the mean of the principal values 10.2, 10.7 and 11.0.", "The share at short range was tuned on a Wannier function of the topmost isolated valence bands (4 per formula unit). Of the functions nearest to S, which make up 52% of the levels near the valence top, it had the highest mean level in a first trial. Its centre is at S, and its spread is 2.51 Å². The functions nearest to Ge make up 48%, and tuning on one of them could move the gap by a few tenths of an eV or more.", "In exact theory, taking an electron out of the highest filled level costs just that level's depth. A solid's bands are too spread out to show whether a hybrid obeys this, so it is asked of the function. In a cell of 48 atoms, with 0.19 eV added for the hole's periodic images, taking the electron out cost 0.02 eV more than the depth at a share of 20%, and 0.06 eV less than the depth at a share of 24%. A straight line through those gives the tuned share, 21.2%. An error of a tenth in the images' term would move that by 0.9 points.", "Band gap in the tuned hybrid, with spin–orbit coupling: 1.72 eV, direct, at Γ. Without the coupling the band gap is the same. The change that the coupling makes was found on a coarser k-mesh."]}, "run_times": {"this_calculation": ["Our DFT code, r²SCAN DFPT permittivity and Born charges with their ground state (8 atoms, 120 k-points, 288-point k-mesh for the field's response in a reduced basis): 4.6 min on 16 vCPUs (Intel Xeon).", "pydefect, image-charge correction: 2 s on 4 vCPUs (AMD EPYC).", "Our DFT code, PBE-based global hybrid single point with band energies, 2 runs (8 atoms, bands at 5 k-points): 38 s (72 k-points) and 58 s (96 k-points) on 16 vCPUs (AMD EPYC).", "Our DFT code, range-separated hybrid single point, 2 runs (8 atoms): 31 s (96 k-points) and 41 s (72 k-points) on 16 vCPUs.", "Our DFT code, r²SCAN+SOC single point with band energies (8 atoms, 40 k-points, with a search for the band edges over many further k-points): 73 s on 16 vCPUs (Intel Xeon).", "Our DFT code, PBE-based global hybrid+SOC single point with band energies (8 atoms, 72 k-points, bands at 1 k-point): 3.7 min on 16 vCPUs (AMD EPYC)."]}}